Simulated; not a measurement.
{"formula": "Cs2Hg3Sn2S8", "space_group": "P-1", "property": "orbital make-up of the electronic states", "method": {"name": "r²SCAN+rVV10, with Löwdin's projections of the states", "program": "our DFT code", "known_error": "In our tests on 61 crystals, our DFT code and VASP agreed within 0.05 eV on a centre and 1 point on a share nine times in ten, but another choice of orbitals often changes a share by 10 to 60% of itself, and typically moves a centre by 0.1 eV, or by 0.3 for an early metal's d and 0.7 for a metal's p."}, "notes": ["Our DFT code projects the states on free atoms' orbitals, made orthogonal by Löwdin's method, and our own script averages over energy, so counts and shares are approximate.", "A shell's centre is the mean energy of the middle 80% of its filled states, over all its element's atoms, and its marks are the means around their 10% and 90% points. Its count includes its share of the bonds, so a formally empty shell has one too.", "Energies are from the valence-band top, and states are counted down to −17 eV. A shell may have gaps between its marks, so its centre is a mean and needn't be a level. Weight in a distant band can pull a mark far out, and the centre too.", "The shares of the highest filled and the lowest empty state are means over any states that are degenerate with them. Those within 0.3 eV can differ, since a flatter band nearby can outweigh that state.", "The empty d shell of Cs isn't projected on, so the other atoms' shares take in part of that weight.", "These states are calculated without spin–orbit coupling, which would split Cs 5p, Hg 5d and Sn 5p.", "The remaining notes are on the crystal's structure and ground state.", "The gap in r²SCAN+rVV10 is typically 20 to 30% too narrow, by our tests."], "caution": "Some of these results are doubtful; see the notes after them.", "structure": {"cell": {"a": 6.818, "b": 7.895, "c": 9.124, "alpha": 107.66, "beta": 92.71, "gamma": 109.44}, "sites": [["Cs", "2i", 0.3877, 0.5423, 0.7524], ["Hg", "1a", 0, 0, 0], ["Hg", "2i", 0.1652, 0.9135, 0.622], ["Sn", "2i", 0.2432, 0.8328, 0.2379], ["S", "2i", -0.0068, 0.6987, -0.0036], ["S", "2i", 0.1662, 0.6364, 0.3982], ["S", "2i", 0.2272, 0.1362, 0.3842], ["S", "2i", 0.4245, 0.1385, 0.8507]], "relaxed_in": "r²SCAN+rVV10", "starting_structure": "a calculated one from the Materials Project"}, "values": {"filled_shells": {"Cs 5p": {"electrons_per_atom": 6.0, "centre_eV": -7.33, "lower_mark_eV": -7.4, "upper_mark_eV": -7.0}, "Hg 5d": {"electrons_per_atom": 9.9, "centre_eV": -6.19, "lower_mark_eV": -6.9, "upper_mark_eV": -5.0}, "Sn 5s": {"electrons_per_atom": 1.2, "centre_eV": -8.05, "lower_mark_eV": -13.1, "upper_mark_eV": -5.1}, "Sn 5p": {"electrons_per_atom": 2.0, "centre_eV": null, "lower_mark_eV": null, "upper_mark_eV": -2.0}, "S 3p": {"electrons_per_atom": 4.8, "centre_eV": -1.76, "lower_mark_eV": -5.2, "upper_mark_eV": -0.4}}, "shares_within_0.3_eV_of_the_valence_band_top_percent": {"S 3p": 92, "Hg 5d": 4, "the rest": 3}, "shares_within_0.3_eV_of_the_conduction_band_bottom_percent": {"S 3p": 35, "Sn 5s": 11, "Hg 5d": 3, "Sn 5p": 2, "the rest": 49}, "shares_of_the_highest_filled_state_percent": {"S 3p": 92, "Hg 5d": 5, "the rest": 3}, "shares_of_the_lowest_empty_state_percent": {"S 3p": 31, "Sn 5s": 9, "Hg 5d": 3, "Sn 5p": 2, "the rest": 54}}, "ground_state": {"method": "r²SCAN+rVV10", "program": "our DFT code", "energy_above_hull_meV_per_atom": 0, "magnetic_order": "none"}, "notes_on_the_results": {"notes": ["Part of Sn 5p lies far down, among the s bands, which pull its lower mark down to −12.1 eV, and can pull its centre too, which comes out at −5.54 eV, so neither is given as a value.", "The highest energy at which Cs 5p holds most of the states is −7.12 eV, and the next band begins 0.15 eV above that.", "The rest of the states lies in shells that aren't named, such as most elements' outer s, or in no orbital, as between the atoms. At the conduction-band bottom it is so large that the named shells are a poor description. Most metals' empty p shells aren't projected on, so their neighbours' counts and shares take in part of that weight."]}, "run_times": {"this_property": ["Our DFT code, r²SCAN+rVV10 single point with density of states (15 atoms, 48 k-points, 504-point k-mesh for the density of states): 70 s on 16 vCPUs (AMD EPYC)."]}}